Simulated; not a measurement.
{"formula": "Hf2Co2Pt", "space_group": "P4/mbm", "property": "Bader charges", "method": {"name": "r²SCAN, with Bader's analysis of the density", "program": "our DFT code", "known_error": "In our tests on over 100 crystals, our DFT code's and VASP's mean charges of an element differed by 0.01 e in the median, and by about 0.3 e at most, in perchlorates, where our DFT code's match a calculation with all the electrons."}, "notes": ["A Bader charge is not an oxidation state: in a salt it's usually smaller, and in an alloy it also counts how the atoms share the space.", "Our own script averages the atoms' charges, and gives any maximum of the density on a bond between two like atoms of a non-metal or metalloid to those atoms.", "Electrons between the atoms, as in an electride, count as an atom's unless the density has a maximum there.", "The values leave out spin–orbit coupling.", "The remaining notes are on the crystal's structure and ground state.", "r²SCAN puts the magnetic metals Cr, Fe and Co too low in energy beside many of their compounds, so one that has been made can seem unstable, most of all where that element is among its competing phases.", "r²SCAN can give a metal moments that are too large, or that the real one lacks, and can choose the wrong order."], "caution": "The crystal's structure or ground state is in some doubt; see the notes after the results.", "values": {"mean_charges_e": {"Hf": 1.63, "Co": -0.91, "Pt": -1.44}, "mean_basin_volumes_Å3": {"Hf": 12.9, "Co": 14.5, "Pt": 22.5}}, "structure": {"cell": {"a": 6.854, "c": 3.291}, "sites": [["Hf", "4g", 0.1807, 0.6807, 0], ["Co", "4h", 0.3806, 0.8806, 0.5], ["Pt", "2b", 0, 0, 0.5]], "relaxed_in": "r²SCAN", "starting_structure": "a calculated one from the Alexandria database"}, "ground_state": {"method": "r²SCAN", "program": "our DFT code", "energy_above_hull_meV_per_atom": 114, "magnetic_order": "ferromagnetic", "kind_of_order_is_decided_in_this_method": false}, "notes_on_the_results": {"notes": ["The remaining notes are on the crystal's structure and ground state.", "The magnetic order is undecided, since the lowest states are too close to rank with confidence."]}, "run_times": {"this_property": ["Our DFT code, r²SCAN single point with Bader charges (10 atoms, 550 k-points, spin-polarised): 2.0 min on 4 vCPUs (AMD EPYC)."]}}